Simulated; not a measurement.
{"formula": "Tl2MnZr2Te6", "space_group": "C2/m", "property": "relaxed structure and formation energy", "method": {"name": "r²SCAN+rVV10", "program": "our DFT code"}, "notes": ["A learned potential took the relaxation's first steps, and DFT finished it. No distortion of lower symmetry was looked for, except any that an order of spins or orbitals brings, so the crystal may be unstable against one.", "The values with spin–orbit coupling rest on a further run, with no atom moved and the spins started along c. All the others leave it out. In our tests on six compounds, our DFT code and VASP differed by 0.01 eV per atom on average in the coupling's effect on the formation energy.", "The hull is built from a list of measured and predicted phases of these elements, in the same method. Most of those were relaxed by a learned potential and then loosely by DFT, which in a few left the potential's cell as it was.", "In our tests the cohesive energies of 22 transition metals missed by 0.4 eV per atom on average, and a compound carries its elements' errors in proportion.", "Without spin–orbit coupling, which lowers free atoms of Tl, Pb, Bi and Po, the cohesive energy is too high.", "A label such as Te1 counts that element's sites, in the structure's order.", "Our list of phases has no other structure of this formula, so none was compared.", "Its gap is called direct or indirect in the zone of the magnetic cell, which is twice as large as the crystal's primitive cell and folds its bands.", "Its band edges weren't searched for again with spin–orbit coupling, so its gap with that may be too wide. Its two gaps alone don't show whether spin–orbit coupling has inverted the bands.", "Without a U, the gap in r²SCAN+rVV10 of a compound with moments on an open d shell can be several times too narrow.", "With spin–orbit coupling a gap in r²SCAN+rVV10 is usually too narrow, unless the bands are inverted, so it needn't be nearer the real one than the gap without.", "r²SCAN+rVV10 can choose the wrong magnetic order, or give one to a crystal that really has none."], "structure": {"cell": {"a": 7.149, "b": 12.369, "c": 8.45, "beta": 106.6}, "sites": [["Tl", "4g", 0, 0.1679, 0], ["Mn", "2c", 0, 0, 0.5], ["Zr", "4h", 0, 0.331, 0.5], ["Te", "4i", 0.2661, 0, 0.2947], ["Te", "8j", 0.2387, 0.1643, 0.7079]], "relaxed_in": "r²SCAN+rVV10", "before_relaxation": {"source": "a calculated one from the Alexandria database", "space_group": "C2/m", "cell": {"a": 7.15, "b": 12.439, "c": 8.631, "beta": 106.57}, "sites": [["Tl", "4g", 0, 0.1695, 0], ["Mn", "2c", 0, 0, 0.5], ["Zr", "4h", 0, 0.3311, 0.5], ["Te", "4i", 0.2607, 0, 0.2995], ["Te", "8j", 0.2364, 0.1637, 0.7042]]}}, "values": {"formation_energy_eV_per_atom": -0.75, "energy_above_hull_meV_per_atom": 31, "cohesive_energy_eV_per_atom": 3.95, "band_gap_eV": 0.4, "gap_is_direct": false, "least_direct_gap_eV": 0.47, "density_g_per_cm3": 6.55, "volume_Å3_per_atom": 32.55, "magnetic_order": "antiferromagnetic", "kind_of_order_is_decided_in_this_method": true, "net_moment_μB_per_formula_unit": 0.0, "formation_energy_with_spin_orbit_eV_per_atom": -0.721, "band_gap_with_spin_orbit_eV": 0.21, "dimensions_of_bonding": 3, "is_polar": false, "nearest_neighbours_Å": {"Mn–Te": 2.9, "Zr–Te": 2.91, "Tl–Te": 3.35}, "neighbours": {"Tl": "6 Te (2 at 3.35 and 4 at 3.38 Å) [TlTe₆ octahedron, angles 75 to 105°]", "Mn": "6 Te (4 at 2.90 and 2 at 2.92 Å) [MnTe₆ octahedron]", "Zr": "6 Te (2 at 2.91 and 4 at 2.92 Å) [ZrTe₆ octahedron]", "Te1": "1 Mn at 2.92 Å, 2 Zr at 2.92 Å and 2 Tl at 3.38 Å", "Te2": "1 Mn at 2.90 Å, 2 Zr at 2.91 and 2.92 Å and 2 Tl at 3.35 and 3.38 Å"}, "lowest_mixture_of_other_formulas": [{"formula": "Tl2ZrTe3", "space_group": "P2_1/m", "share_of_atoms": 0.545, "formation_energy_eV_per_atom": -0.715, "structure_is_by_analogy": true}, {"formula": "ZrTe2", "space_group": "P-3m1", "share_of_atoms": 0.273, "formation_energy_eV_per_atom": -1.057, "structure_is_from": "the Materials Project"}, {"formula": "MnTe", "space_group": "P4/nmm", "share_of_atoms": 0.182, "formation_energy_eV_per_atom": -0.568, "structure_is_from": "our own calculations"}], "energy_above_that_mixture_meV_per_atom": 31}, "notes_on_the_results": {"notes": ["Through its 6 Te, Tl shares edges with 3 Tl, 2 Mn and 4 Zr, and corners with 2 Mn and 4 Zr. Through its 6 Te, Mn shares edges with 4 Tl and 6 Zr, and corners with 4 Tl. Through its 6 Te, Zr shares edges with 4 Tl, 3 Mn and 3 Zr, and corners with 4 Tl.", "The formation energy is relative to hcp Tl, antiferromagnetic δ-Mn (lower in r²SCAN+rVV10 than its usual form), ω-Zr (lower in r²SCAN+rVV10 than its usual form) and trigonal Te.", "The MnTe in the mixture lies 12 meV per atom below its usual form, which is in space group P6_3/mmc (COD 1537607)."], "on_the_method": {"known_error": "On compounds with a large volume per atom in our tests, it missed measured formation enthalpies by 0.06 eV per atom and volumes by 1.7% on average. Its competing phases and elements may have used any of our builds. Put on one zero, their energies agreed within 0.13 meV per atom in nine of ten, but about one magnetic run in fifty ended in another state."}}, "run_times": {"relaxation_and_ground_state": ["The learned potential PET-OMat, first guess at the structure, which DFT may not use (11 atoms): 10 s on 4 vCPUs (AMD EPYC).", "Our DFT code, r²SCAN+rVV10 single point (11 atoms, 30 k-points, spin-polarised): 28 s on 4 vCPUs (Intel Xeon).", "Our DFT code, r²SCAN+rVV10 single point, 8 runs (spin-polarised): from 8 s (11 atoms, 4×4×4 k-mesh, light settings) to 23 s (22 atoms, 32 k-points, light settings) on 16 vCPUs (Intel Xeon), summing to 2.0 min.", "Our DFT code, r²SCAN+rVV10 relaxation, 4 runs (spin-polarised): from 14 s (11 atoms, 48 k-points, 6 steps) to 73 s (22 atoms, 64 k-points, 3 steps) on 16 vCPUs (Intel Xeon), summing to 2.3 min.", "Our DFT code, r²SCAN+rVV10 single point with band energies, 4 runs (22 atoms, spin-polarised): from 38 s (18 k-points, bands at 16 k-points) to 4.7 min (64 k-points, bands at 129 k-points) on 16 vCPUs (Intel Xeon), summing to 9.3 min.", "Our DFT code, r²SCAN+rVV10+SOC single point with band energies (22 atoms, 18 k-points, bands at 16 k-points): 2.2 min on 16 vCPUs (Intel Xeon).", "Together these used 4.3 vCPU-hours."]}}